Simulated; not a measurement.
{"formula": "GaAlSe3", "space_group": "Cc", "property": "surface energy and band edges", "of": {"face": "(1 0 0)", "terminations": ["Se, with Al at 1.01 Å beneath it as cut", "Ga, with 2 Se at 0.68 Å and Al at 2.97 Å beneath it as cut"]}, "method": {"name": "r²SCAN+rVV10 on a slab", "program": "dft"}, "notes": ["The cut isn't flat, but goes round some atoms.", "The cut breaks 5.1 Ga–Se (2.45 to 2.46 Å) and 2.6 Al–Se (2.43 Å) bonds per nm², for the two new faces together.", "The slab's two sides differ, so its energy and stress are their means, and any pair of numbers is in the order of the terminations.", "The slab is bare and stoichiometric. A learned potential (PET-OMat) chose its cut.", "The remaining notes are on the crystal's structure and ground state.", "The gap in r²SCAN+rVV10 is typically 20 to 30% too narrow, by our tests."], "caution": "Some of these results are doubtful; see the notes after them.", "structure": {"cell": {"a": 6.671, "b": 11.716, "c": 6.65, "beta": 108.49}, "sites": [["Ga", "4a", 0, 0.2474, 0], ["Al", "4a", 0.0306, 0.4149, 0.5039], ["Se", "4a", 0.3705, 0.0779, 0.6206], ["Se", "4a", 0.3886, 0.2572, 0.1124], ["Se", "4a", 0.3965, 0.4163, 0.6419]], "relaxed_in": "r²SCAN+rVV10", "starting_structure": "a calculated one, made by putting other elements into a structure from the Materials Project or the Crystallography Open Database and relaxing it with the learned potential PET-OMat", "slab": {"atoms": 60, "thickness_A": 19.0, "surface_cell": {"a": 6.65, "b": 11.72, "gamma": 90.0}}}, "values": {"mean_surface_energy_J_per_m2": null, "ionisation_energy_eV": null, "electron_affinity_eV": null}, "ground_state": {"method": "r²SCAN+rVV10", "program": "dft", "energy_above_hull_meV_per_atom": 5, "magnetic_order": "none"}, "notes_on_the_results": {"notes": ["As cut, the slab has an electric field inside, from a polar cut or from charge that passes between its sides, and it wasn't relaxed. Another termination of this face needn't have one. Such a field tilts a slab's levels, and makes its energy depend on its thickness. So its figures are unreliable, and none is given as a value."], "on_the_method": {"known_error": "None applies, since it gives no value."}}, "run_times": {"this_property": ["The learned potential PET-OMat, first guess at the structure, which DFT may not use (10 atoms): 8 s on 4 vCPUs (Intel Xeon).", "The learned potential PET-OMat, screening and relaxations of candidate slabs, 4 runs (at most 128 atoms): from 44 s (1 face) to 6.3 min (15 faces) on 16 vCPUs (AMD EPYC), summing to 14 min.", "r²SCAN+rVV10 single point, 20 runs: from 15 s (40 atoms, 12 k-points, cell with vacuum) to 5.2 min (80 atoms, 45 k-points, cell with vacuum) on 16 vCPUs (AMD EPYC), summing to 27 min.", "r²SCAN+rVV10 single point, 6 runs: from 14 s (10 atoms, 64 k-points) to 28 s (30 atoms, 4 k-points, cell with vacuum) on 4 vCPUs (AMD EPYC), summing to 2.0 min.", "r²SCAN+rVV10 relaxation in a fixed cell, 7 runs (cell with vacuum): from 29 s (30 atoms, 9 k-points, 5 steps) to 2.4 min (40 atoms, 36 k-points, 6 steps) on 16 vCPUs (AMD EPYC), summing to 7.1 min.", "r²SCAN+rVV10 single point with band energies, 3 runs (40 atoms, bands at 20 k-points, cell with vacuum): from 53 s (12 k-points) to 2.1 min (81 k-points) on 16 vCPUs (AMD EPYC), summing to 4.3 min.", "r²SCAN+rVV10 single point with band energies, 2 runs (10 atoms, bands at 1 k-point): 10 s (30 k-points) and 11 s (36 k-points) on 4 vCPUs (AMD EPYC).", "HSE06 single point with band energies (10 atoms, 36 k-points, bands at 2 k-points): 21 s on 16 vCPUs (AMD EPYC).", "HSE06 single point, 3 runs (30 atoms, cell with vacuum): from 36 s (4 k-points) to 2.6 min (12 k-points) on 16 vCPUs (AMD EPYC), summing to 3.8 min.", "Together these used 15 vCPU-hours.", "These runs were for 7 cuts of its faces together."]}}